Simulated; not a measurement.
{"material": "amorphous Si₈₂B₁₈ oxynitride with 31% N", "family": "silicate glasses and oxynitrides", "design": {"base": "Si", "second": "B", "second_percent": 18, "third": null, "third_percent": 0, "fourth": null, "fourth_percent": 0, "nitrogen": 31}, "nominal_atomic_percent": {"B": 6.78, "N": 19.32, "O": 43.0, "Si": 30.9}, "method": "One cell of this glass, which learned potentials quenched from the melt and DFT then relaxed. One cell's values scatter about the glass's. Springs kept the hot anions from pairing. So fast a quench leaves more disorder than a real glass has, and the composition may really crystallise or unmix. VASP then calculated the cells in r²SCAN+rVV10 at one k-point, without spin. A cell counts as relaxed if no force is over 0.15 eV/Å. A learned potential proposes how the ions follow a strain or a field, and directions in which it slides are pinned. That can leave one cell's modulus a fifth too high. The moduli are Voigt's averages, an upper bound. Neighbours are counted within 1.32 times the cation's usual distance to its three nearest anions, and their means are over the cations. The mean bond length averages each kind of bond's median. The formation energy is from the elements' crystals and molecules, whose runs had their own cutoff and k-meshes, with no correction. The electrons' responses are plain r²SCAN's. The spectrum is of independent electrons on a finer mesh, with the empty bands raised by HSE06's shift. Tauc's line is fitted where α is 30,000 to 200,000 per cm, and no gap is given where it ends well below the cells' lowest transitions. The index is at 633 nm, from ε∞ in a finite field, with that spectrum's dispersion.", "check_against_measurements": {"summary": "Against measurements on dense films and bulk glasses of oxides and oxynitrides, this method's mean error, and its root-mean-square error in a change, were: density 1% low and 5% (45 cases); Young's modulus 18% low and 21% (29 cases); index 1% high and 3% (34 cases); dielectric constant κ 3% low and 37% (76 cases); Tauc gap 13% low and 23% (31 cases, and 1 with no value). Over amorphous materials of all sorts, they were 1% high and 2% for 50 bond lengths, and 1% high and 13% for 53 coordination numbers. No formation energy or thermal conductivity was compared.", "properties": {"density": {"bar": "met", "least_change_taken_as_resolved": "12%"}, "Young's modulus": {"bar": "missed, with an error in a change of 21% (23% among films), against a bar of 11% and 64% for predicting no change", "least_change_taken_as_resolved": "26%"}, "refractive index": {"bar": "missed, with an error in a change of 4.1% among films, against a bar of 3.5% and 19% for predicting no change", "least_change_taken_as_resolved": "7%"}, "dielectric constant κ": {"bar": "missed, with an error in a change of 37% (45% among films), against a bar of 15% and 90% for predicting no change", "least_change_taken_as_resolved": "57%"}, "Tauc gap": {"bar": "missed, with an error in a change of 23%, against a bar of 9% and 39% for predicting no change", "least_change_taken_as_resolved": "26%"}, "mean bond length": {"bar": "missed, with an error in a change of 2.7% among films, against a bar of 2% and 22% for predicting no change", "least_change_taken_as_resolved": "4%"}, "mean coordination number": {"bar": "missed, with an error in a change of 13% (15% among films), against a bar of 10% and 69% for predicting no change", "least_change_taken_as_resolved": "17%"}}}, "caution": "Some of these results are doubtful; see the notes after them.", "atoms_in_the_cell": {"B": 6, "N": 18, "O": 42, "Si": 30}, "density_g_per_cm3": 2.514, "youngs_modulus_gpa": 113.903, "mean_coordination": 3.833, "mean_bond_length_angstrom": 1.632, "formation_energy_ev_per_atom": -2.246, "static_dielectric_constant": 4.939, "refractive_index": 1.641, "tauc_gap_ev": 6.006, "bulk_modulus_gpa": 67.507, "shear_modulus_gpa": 46.728, "electronic_dielectric_constant": 2.648, "hse06_gap_between_levels_at_gamma_ev": 5.169, "failures": [], "structure_from_the_learned_potential": {"cubic_cell_side_angstrom": 10.682, "positions_angstrom": {"B": [[3.757, 2.614, 0.661], [9.723, 2.68, 0.993], [0.185, 10.656, 6.315], [3.235, 7.88, 6.374], [4.152, 6.922, 2.404], [8.253, 4.135, 5.21]], "N": [[0.574, 9.95, 0.779], [4.389, 1.964, 10.2], [5.783, 0.226, 1.532], [9.766, 6.95, 7.68], [4.285, 7.807, 3.54], [8.16, 4.891, 3.977], [9.515, 7.328, 4.987], [6.237, 8.654, 0.098], [3.889, 7.736, 9.155], [9.06, 3.896, 1.502], [8.712, 2.104, 0.056], [0.913, 8.433, 9.237], [4.825, 1.308, 4.001], [6.942, 0.639, 6.427], [3.485, 1.576, 1.653], [7.574, 10.593, 9.038], [8.297, 9.811, 1.004], [1.636, 5.853, 9.067]], "O": [[6.759, 8.553, 2.88], [6.566, 2.767, 1.944], [1.425, 0.478, 6.55], [8.21, 2.855, 5.503], [4.479, 7.296, 6.552], [10.151, 6.36, 10.483], [10.188, 0.241, 9.188], [1.779, 1.597, 3.781], [8.795, 8.265, 9.607], [3.804, 9.81, 0.145], [0.092, 9.281, 6.321], [3.136, 3.927, 8.585], [5.7, 9.539, 5.054], [2.897, 10.099, 3.214], [10.424, 3.511, 3.769], [7.188, 0.806, 3.754], [8.225, 4.754, 8.608], [8.675, 2.056, 7.988], [9.758, 0.747, 6.005], [8.366, 5.196, 6.201], [6.01, 8.83, 7.902], [10.283, 6.055, 2.843], [8.255, 9.019, 6.767], [3.706, 1.581, 7.627], [3.04, 8.924, 5.533], [3.874, 5.625, 2.682], [2.015, 3.845, 2.758], [5.707, 3.507, 8.282], [1.731, 5.838, 1.145], [9.899, 8.73, 2.835], [6.703, 7.055, 4.923], [2.06, 0.168, 9.127], [6.042, 6.153, 8.502], [0.157, 2.153, 1.606], [3.574, 3.95, 0.688], [0.721, 3.915, 10.175], [2.19, 7.441, 7.079], [0.03, 4.436, 7.574], [1.479, 7.798, 3.741], [6.711, 4.305, 10.548], [4.175, 7.339, 1.12], [1.233, 2.469, 8.141]], "Si": [[7.126, 9.943, 7.497], [4.534, 8.377, 10.606], [9.384, 5.293, 7.619], [2.115, 1.18, 7.845], [2.8, 4.821, 1.797], [2.855, 8.683, 3.961], [6.634, 4.687, 8.954], [4.388, 0.564, 0.558], [10.567, 7.473, 3.603], [6.707, 9.482, 1.569], [4.263, 2.764, 8.648], [7.605, 3.302, 0.777], [5.812, 8.208, 4.157], [8.14, 6.352, 4.88], [1.419, 4.055, 8.601], [10.161, 7.483, 9.279], [0.799, 10.08, 9.814], [3.237, 1.013, 3.263], [2.206, 7.372, 8.704], [9.606, 8.183, 6.488], [5.156, 7.436, 8.026], [8.825, 1.121, 9.316], [6.065, 1.431, 2.715], [0.861, 5.504, 10.507], [0.914, 2.701, 2.973], [9.51, 4.611, 2.957], [9.883, 9.572, 1.481], [7.705, 9.288, 10.125], [6.082, 0.434, 4.942], [8.433, 1.56, 6.473]]}}, "structure_relaxed_by_dft": {"cubic_cell_side_angstrom": 10.655, "positions_angstrom": {"B": [[3.742, 2.608, 0.646], [9.707, 2.678, 0.983], [0.19, 10.641, 6.278], [3.214, 7.855, 6.358], [4.143, 6.906, 2.411], [8.219, 4.124, 5.182]], "N": [[0.589, 9.96, 0.788], [4.374, 1.953, 10.158], [5.769, 0.221, 1.531], [9.745, 6.925, 7.666], [4.269, 7.784, 3.55], [8.133, 4.89, 3.962], [9.505, 7.31, 4.98], [6.223, 8.623, 0.102], [3.878, 7.706, 9.127], [9.039, 3.897, 1.485], [8.692, 2.101, 0.046], [0.91, 8.398, 9.241], [4.82, 1.31, 3.991], [6.923, 0.646, 6.409], [3.477, 1.568, 1.642], [7.548, 10.577, 9.012], [8.281, 9.784, 1.004], [1.61, 5.826, 9.062]], "O": [[6.743, 8.517, 2.885], [6.557, 2.764, 1.941], [1.428, 0.506, 6.5], [8.178, 2.847, 5.471], [4.464, 7.273, 6.521], [10.103, 6.343, 10.481], [10.167, 0.231, 9.155], [1.769, 1.593, 3.793], [8.768, 8.255, 9.567], [3.789, 9.786, 0.134], [0.1, 9.267, 6.325], [3.129, 3.919, 8.554], [5.68, 9.515, 5.06], [2.895, 10.08, 3.203], [10.396, 3.529, 3.765], [7.185, 0.781, 3.735], [8.214, 4.727, 8.593], [8.673, 2.051, 7.951], [9.738, 0.751, 5.944], [8.345, 5.184, 6.191], [5.991, 8.811, 7.891], [10.232, 6.067, 2.812], [8.229, 8.993, 6.744], [3.706, 1.579, 7.575], [3.015, 8.916, 5.533], [3.896, 5.599, 2.675], [2.032, 3.827, 2.771], [5.703, 3.491, 8.241], [1.719, 5.822, 1.168], [9.883, 8.751, 2.855], [6.687, 7.034, 4.94], [2.066, 0.138, 9.074], [6.037, 6.135, 8.465], [0.155, 2.145, 1.622], [3.56, 3.944, 0.675], [0.698, 3.894, 10.17], [2.176, 7.392, 7.063], [0.041, 4.406, 7.54], [1.481, 7.77, 3.728], [6.675, 4.299, 10.52], [4.143, 7.337, 1.13], [1.232, 2.442, 8.156]], "Si": [[7.105, 9.922, 7.474], [4.521, 8.351, 10.578], [9.37, 5.27, 7.6], [2.118, 1.167, 7.811], [2.805, 4.807, 1.802], [2.848, 8.669, 3.958], [6.619, 4.671, 8.925], [4.379, 0.561, 0.55], [10.54, 7.469, 3.594], [6.697, 9.449, 1.576], [4.257, 2.753, 8.61], [7.589, 3.299, 0.765], [5.792, 8.181, 4.167], [8.127, 6.343, 4.874], [1.409, 4.033, 8.593], [10.129, 7.457, 9.269], [0.803, 10.05, 9.792], [3.226, 1.021, 3.257], [2.192, 7.342, 8.692], [9.589, 8.165, 6.482], [5.14, 7.416, 7.995], [8.808, 1.116, 9.283], [6.058, 1.425, 2.707], [0.84, 5.485, 10.508], [0.91, 2.701, 2.982], [9.476, 4.617, 2.939], [9.872, 9.574, 1.486], [7.68, 9.271, 10.098], [6.069, 0.433, 4.928], [8.416, 1.556, 6.437]]}}, "notes_on_the_results": {"known_limit": "Over the 6 cells of amorphous Si₈₂B₁₈ oxynitride with 31% N, 7 of the 40 B atoms have only two neighbours. The learned potential's fast quench often leaves such atoms, so boron's coordination here, and the properties that depend on it, needn't be a real glass's."}, "run_times": ["melt and quench on the learned potential PET-MAD-S 1.6 (with VASP's single points, to correct its pressure), 6 runs (96 to 101 atoms): 2,788 to 2,991 s each on 4 vCPUs (Intel Xeon).", "r²SCAN+rVV10 relaxation in VASP, 6 runs (96 to 101 atoms): 228 to 441 s each on 16 vCPUs (AMD EPYC, Intel Xeon).", "r²SCAN response to a field in VASP, 4 runs (96 to 98 atoms): 1,190 to 1,359 s each on 16 vCPUs (AMD EPYC).", "r²SCAN+rVV10 force constants in VASP, 4 runs (96 to 98 atoms): 337 to 572 s each on 16 vCPUs (AMD EPYC, Intel Xeon).", "r²SCAN+rVV10 elastic constants in VASP, 6 runs (96 to 101 atoms): 803 to 1,192 s each on 16 vCPUs (AMD EPYC, Intel Xeon).", "HSE06 levels in VASP, 4 runs (96 to 98 atoms): 84 to 134 s each on 16 vCPUs (AMD EPYC, Intel Xeon).", "r²SCAN optical spectrum in VASP, 4 runs (96 to 98 atoms): 352 to 579 s each on 16 vCPUs (AMD EPYC, Intel Xeon).", "r²SCAN response to a field in VASP (again, by damped steps, as the Born charges had missed their sum rule) (98 atoms): 1,971 s on 16 vCPUs (Intel Xeon)."]}